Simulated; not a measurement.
{"formula": "Cs2PbFeCl6", "space_group": "Immm", "property": "refractive index and optical absorption", "method": {"name": "r²SCAN+U+rVV10 by independent particles, moved to HSE06's gap, without excitons, local fields, phonons or spin–orbit coupling", "program": "dft", "known_error": "We have no test on magnets, and in our tests on 54 other crystals with direct gaps over 1.2 eV, it missed the refractive index measured below the gap by 3% on average."}, "notes": ["In a magnet one shift for all transitions is crude, and those within an ion's own shell, which colour many such crystals, are missing. If p, d or f levels of Pb form a band edge, spin–orbit coupling mixes them, which can brighten a weak or forbidden transition, though not one that parity forbids, and can shrink the spread between polarisations.", "Spin–orbit coupling, which is left out, narrows the band gap by an estimated 0.18 eV, and may move the onsets by as much.", "The onsets share the error of HSE06's gap. In our tests on 44 magnetic insulators of 3d metals, HSE06 missed the measured gap, mostly an edge of absorption, by 0.7 eV on average, and was usually too wide.", "The remaining notes are on the crystal's structure and ground state.", "In our tests on five chlorides and bromides, the gap in r²SCAN with a U was up to 1.5 eV too narrow.", "With spin–orbit coupling a gap in r²SCAN+U+rVV10 is usually too narrow, so it needn't be nearer the real one than the gap without.", "r²SCAN+U+rVV10 can choose the wrong magnetic order, or give one to a crystal that really has none.", "With a U, an order of the d orbitals can distort a crystal far more than it really does."], "caution": "Some of these results are doubtful; see the notes after them.", "structure": {"cell": {"a": 7.461, "b": 7.512, "c": 10.637}, "sites": [["Cs", "4i", 0, 0, 0.251], ["Pb", "2b", 0, 0.5, 0.5], ["Fe", "2d", 0.5, 0, 0.5], ["Cl", "4j", 0.5, 0, 0.2651], ["Cl", "8n", 0.2326, 0.2664, 0]], "relaxed_in": "r²SCAN+U+rVV10 (U = 2.5 eV on Fe)", "starting_structure": "a calculated one from the Open Quantum Materials Database"}, "values": {"refractive_index_at_long_wavelengths": 1.87, "electronic_permittivity": 3.49, "refractive_index_at_589_nm": 1.92, "abbe_number": 23, "onset_of_direct_absorption_at_1_per_μm_eV": 3.9, "onset_above_band_gap_eV": 0.32, "onset_of_direct_absorption_at_10_per_μm_eV": 4.36, "direct_absorption_at_589_nm_per_μm": 0, "efficiency_of_an_ideal_solar_cell_0.5_μm_thick_by_direct_absorption_percent": 0.1}, "ground_state": {"method": "r²SCAN+U+rVV10", "program": "dft", "energy_above_hull_meV_per_atom": 15, "magnetic_order": "antiferromagnetic"}, "notes_on_the_results": {"notes": ["Every transition is moved up by 0.59 eV, which makes the least direct gap 3.61 eV, as in HSE06. The band gap in HSE06 is 3.57 eV, and without phonons nothing is absorbed between the two.", "The transition across r²SCAN+U+rVV10's least direct gap is forbidden or nearly so: its Kane energy 2|p|²/m is under 0.01 eV. The first transition at that point whose mean Kane energy is 1 eV or more lies 1.90 eV higher.", "Some polarisation reaches 1 per μm at 3.85 eV, and at 4.00 eV all of them do, a spread of 0.15 eV. By axis, it is first reached at 4.00 eV along a, 3.94 eV along b and 3.85 eV along c.", "Up to 11 eV, the mean ε₂, smoothed by 0.1 eV, has peaks of 1.0 at 4.4 eV, 4.3 at 5.9 eV and 3.6 at 9.8 eV.", "The order of its spins splits polarisations that the given structure makes alike, so the spread of the onsets is unsure, and the birefringence may owe something to that order.", "The remaining notes are on the crystal's structure and ground state.", "The crystal's structure is within 0.1 Å of space group Fm-3m.", "The crystal's relaxation began in space group Fm-3m with 10 atoms in the primitive cell, and didn't keep that symmetry."]}, "run_times": {"this_property": ["HSE06 single point with band energies (20 atoms, 15 k-points, bands at 7 k-points, spin-polarised): 67 s on 16 vCPUs (Intel Xeon).", "r²SCAN+U+rVV10 single point with independent-particle optics (20 atoms, 64 k-points, 205 bands, k·p interpolation between the k-points, spin-polarised): 2.3 min on 16 vCPUs (Intel Xeon).", "r²SCAN+U+rVV10 single point with independent-particle optics (20 atoms, 64 k-points, 1 k-point for the optics, 54 empty bands, spin-polarised): 68 s on 16 vCPUs (Intel Xeon).", "Together these used 73 vCPU-minutes."]}}